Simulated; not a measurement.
{"formula": "NiCO3", "space_group": "R-3c", "property": "refractive index and optical absorption", "method": {"name": "r²SCAN+U by independent particles, moved to HSE06's gap, without excitons, local fields, phonons or spin–orbit coupling", "program": "dft", "known_error": "We have no test on magnets, and in our tests on 54 other crystals with direct gaps over 1.2 eV, it missed the refractive index measured below the gap by 3% on average."}, "notes": ["In a magnet one shift for all transitions is crude, and those within an ion's own shell, which colour many such crystals, are missing.", "The onsets share the error of HSE06's gap. In our tests on 44 magnetic insulators of 3d metals, HSE06 missed the measured gap, mostly an edge of absorption, by 0.7 eV on average, and was usually too wide.", "Coordinates of k are in the reciprocal axes of the conventional cell.", "The remaining notes are on the crystal's structure and ground state.", "In our tests on oxides of divalent Mn or Ni, the gap in r²SCAN with a U was mostly too narrow, by up to 1.8 eV.", "r²SCAN+U can choose the wrong magnetic order, or give one to a crystal that really has none."], "caution": "The crystal's structure or ground state is in some doubt; see the notes after the results.", "structure": {"cell": {"a": 4.608, "c": 14.694}, "sites": [["Ni", "6b", 0, 0, 0], ["C", "6a", 0, 0, 0.25], ["O", "18e", 0.2787, 0, 0.25]], "relaxed_in": "r²SCAN+U (U = 2.4 eV on Ni)", "starting_structure": "a measured one from the Crystallography Open Database"}, "values": {"refractive_index_at_long_wavelengths": 1.82, "electronic_permittivity": 3.32, "refractive_index_at_589_nm": 1.85, "refractive_index_at_589_nm_by_polarisation": {"across c": 1.92, "along c": 1.69}, "birefringence_at_long_wavelengths": 0.223, "birefringence_at_589_nm": 0.236, "abbe_number": 46, "onset_of_direct_absorption_at_1_per_μm_eV": 5.41, "onset_above_band_gap_eV": 0.03, "onset_of_direct_absorption_at_10_per_μm_eV": 5.55, "direct_absorption_at_589_nm_per_μm": 0, "efficiency_of_an_ideal_solar_cell_0.5_μm_thick_by_direct_absorption_percent": 0.0}, "measured": ["The measured refractive index is 1.721, for visible light polarised along c, by optical examination, on hydrothermally grown crystals (Isaacs, Mineralogical Magazine and Journal of the Mineralogical Society, 1963).", "The measured refractive index is 1.93, for visible light polarised in the basal plane, by optical examination, on hydrothermally grown crystals (Isaacs, Mineralogical Magazine and Journal of the Mineralogical Society, 1963).", "An index that is measured with visible or near-infrared light lies above its long-wavelength limit, and the more so the nearer the light is to the gap.", "Measured: refractive index 1.721 (calcite type, at 589 nm, along c).", "Measured: refractive index 1.696 (powder, at 589 nm, along c, grain immersion in white light)."], "ground_state": {"method": "r²SCAN+U", "program": "dft", "energy_above_hull_meV_per_atom": 0, "magnetic_order": "antiferromagnetic"}, "notes_on_the_results": {"notes": ["Every transition is moved up by 1.29 eV, which makes the least direct gap 5.41 eV, as in HSE06. The band gap in HSE06 is 5.38 eV, and without phonons nothing is absorbed between the two.", "The transition across r²SCAN+U's least direct gap, at the zone-boundary point k = (0.5, 0, 0.5), is weak: its Kane energy 2|p|²/m is 0.12 eV, as a mean over polarisations (0.00 across c and 0.34 along c). The first transition at that point whose mean Kane energy is 1 eV or more lies 2.87 eV higher.", "The polarisations' onsets lie close together: their spread, from where one reaches 1 per μm to where all do, is 0.03 eV.", "Up to 12 eV, the mean ε₂, smoothed, has peaks of 1.7 at 5.8 eV, 1.7 at 6.5 eV, 4.5 at 8.1 eV and 2.4 at 9.7 eV.", "The remaining notes are on the crystal's structure and ground state.", "In rougher runs, whose k-points may differ, another magnetic order has nearly the lowest one's energy, and a gap in r²SCAN+U that is about 0.4 eV narrower."]}, "run_times": {"this_property": ["HSE06 single point with band energies (10 atoms, 4×4×4 k-mesh, bands at 2 k-points, spin-polarised): 22 s on 16 vCPUs (AMD EPYC).", "r²SCAN+U single point with independent-particle optics, 2 runs (10 atoms, 448 k-points, spin-polarised): 66 s (1 k-point for the optics, 26 empty bands) and 20 min (34 empty bands) on 4 vCPUs (Intel Xeon).", "Together these used 89 vCPU-minutes."]}}